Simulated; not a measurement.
{"formula": "YAl3N4", "space_group": "Cm", "property": "a dopant's or impurity's charge states, levels and formation energy", "of": {"defect": "F on N's site", "site": ["N", "2a", 0.3036, 0, 0.2896]}, "series": ["Guests on N's site in YAl3N4 (Cm)", "F on N's site in different crystals"], "results": {"r²SCAN": {"method": {"name": "r²SCAN supercell at one k-point, searched from several starting structures in PBEsol, corrected for its size, and set against HSE06's band edges, with the energies of the states that are stable or nearly so from a larger supercell of 144 atoms", "program": "VASP 6.6.1 for the supercells and the alignment of the band edges, and our DFT code for the host's permittivities, gap in HSE06 and competing phases, with our own scripts for the search, the relaxations and the size correction", "known_error": "As it's run here, against 16 measured levels of s and p elements on a site (12 in Si or Ge), this method was 0.09 eV off on average, or 7% of the gap (34% at worst), where guessing mid-gap is 31% off. That passed our mark. It gave no value for 2 more. The tests of the method as it's run here weren't blind: the calculation, and our rules for which values count, were refined after results on those cases had been seen, though nothing was fitted to them. Formation energies were checked only for 8 interstitial 3d metals in Si, and were 0.43 eV (16%) from measured ones on average, and mostly too low.", "formation_energies": "They are VASP's, all lowered by 0.13 eV, which is our DFT code's difference from it on single points at a charge of +2, each with its own elements. That is because VASP's PAW files here are lighter."}, "values": {"host_band_gap_in_HSE06_eV": 3.71, "stable_charges": null, "transition_levels": [{"charges": "+2/+1", "above_valence_band_eV": null, "below_conduction_band_eV": null}], "formation_energy_with_fermi_level_at_valence_band_top_eV": {"+2": -3.85, "+1": null}, "formation_energy_with_fermi_level_in_mid_gap_eV": -0.14, "growth_for_these_energies": {"favours_the_defect": "most", "chemical_potentials_from_elements_at_0_K_eV": {"F": -5.65, "N": -2.89}, "in_equilibrium_with": ["the phases into which the crystal would decompose, in its place", "solid YAl₂ from the Materials Project", "solid AlN from the Materials Project", "solid YN from the Materials Project", "solid YF₃ from the Materials Project"]}}, "bader_charges": {"method": "Bader's partition of r²SCAN's density in our DFT code, on VASP's structures and spins, in units of e. They are usually much smaller than formal charges.", "by_the_cell's_charge": {"+2": {"guest": -0.96, "atom_that_it_replaces": -2.46, "nearest_neighbours": [{"element": "Al", "count": 2, "mean_charge": 2.5, "in_the_perfect_crystal": 2.47}]}, "0": {"guest": -1.03, "atom_that_it_replaces": -2.46, "nearest_neighbours": [{"element": "Y", "count": 1, "mean_charge": 1.94, "in_the_perfect_crystal": 1.93}, {"element": "Al", "count": 3, "mean_charge": 2.44, "in_the_perfect_crystal": 2.48}]}}}, "second_code": {"method": "Our DFT code repeated the stable states in r²SCAN as single points on VASP's structures and spins, with its own PAW files and its own energies of the elements. It then searched each for a lower electronic state, with the spin free and the atoms held. The structures, the band edges, any change in a larger supercell and any hydrogen-like estimate are taken from the first calculation, so those aren't checked.", "formation_energy_from_the_elements_in_mid_gap": {"VASP_eV": -2.77, "dft_eV": -2.9, "difference_as_percent": -4.6}, "search_by_charge": {"+2": "It found no state more than 0.05 eV lower.", "0": "It found no state more than 0.05 eV lower."}}}, "HSE06": {"method": {"name": "HSE06 supercell at one k-point, with the atoms relaxed from where r²SCAN left them after a search in PBEsol, and corrected for its size, with r²SCAN's changes of energy in a larger supercell of 144 atoms", "program": "Our DFT code, after the semilocal runs in VASP 6.6.1, with our own scripts for the search, the relaxations and the size correction", "known_error": "As it's run here, against 18 measured levels of s and p elements on a site (13 in Si or Ge), this method was 0.08 eV off on average, or 9% of the gap (36% at worst), and mostly too high, where guessing mid-gap is 32% off. That passed our mark. The tests of the method as it's run here weren't blind: the calculation, and our rules for which values count, were refined after results on those cases had been seen, though nothing was fitted to them."}, "values": {"host_band_gap_eV": 3.73, "stable_charges": null, "transition_levels": [{"charges": "+2/0", "above_valence_band_eV": null, "below_conduction_band_eV": null}]}}, "DD-RSH-CAM": {"method": {"name": "DD-RSH-CAM supercell at one k-point, with the atoms relaxed from where r²SCAN left them after a search in PBEsol, and corrected for its size, with r²SCAN's changes of energy in a larger supercell of 144 atoms", "program": "Our DFT code, after the semilocal runs in VASP 6.6.1, with our own scripts for the search, the relaxations and the size correction", "known_error": "As it's run here, against 16 measured levels of s and p elements on a site (13 in Si or Ge), this method was 0.10 eV off on average, or 10% of the gap (42% at worst), and mostly too high, where guessing mid-gap is 31% off. That passed our mark. It gave no value for 2 more. The tests of the method as it's run here weren't blind: the calculation, and our rules for which values count, were refined after results on those cases had been seen, though nothing was fitted to them."}, "values": {"host_band_gap_eV": 4.26, "stable_charges": null, "transition_levels": [{"charges": "+2/0", "above_valence_band_eV": null, "below_conduction_band_eV": null}]}}}, "agreement": "No functional gave this defect settled charges or levels, so there are none to compare.", "formation_energy_from_the_elements_in_mid_gap": {"about": "The guest comes from its element at 0 K, and any atom that it replaces returns to its own, so no compound limits their chemical potentials. The Fermi level is in the middle of HSE06's gap, and each method has its own lowest charge there. The elements have r²SCAN's structures and magnetic orders in each method, but for weak moments and moves worth under 0.05 eV, and any change that r²SCAN found in a larger supercell is added in each. Unless it's noted otherwise, the r²SCAN and rev-vdW-DF2 values are VASP's, shifted by our DFT code's difference from it on single points in r²SCAN. The HSE06 value comes from the same code and supercells as its levels, with no dispersion forces. The rev-vdW-DF2 value comes from single points in VASP on r²SCAN's structures and spins, at each charge within 0.5 eV of the lowest in r²SCAN. HSE06's and rev-vdW-DF2's formation energies haven't been checked against measurements.", "r²SCAN": {"program": "VASP, shifted towards our DFT code", "charge": 2, "energy_eV": -2.9}, "HSE06": {"program": "our DFT code", "charge": 2, "energy_eV": -2.99, "by_charge_with_fermi_level_at_valence_band_top_eV": {"+2": -6.72}}, "rev-vdW-DF2": {"program": "VASP, shifted towards our DFT code", "charge": 2, "energy_eV": -2.38}, "agreement": {"on_the_sign": "they agree", "spread_eV": 0.61, "spread_as_percent_of_the_mean_size": 22}}, "explaining_quantities": {"about": "These are for the first supercell, and the charges that came out stable, except those whose energy is only an estimate. Each functional relaxes from the last one's structure, and stops once it's predicted to gain under 8 meV more (16 in r²SCAN, after its first step), so distances may be a few hundredths of an Å off its own minimum, or still the last one's. One k-point can split bonds that should be equal, by as much as 6% for a soft centre in a narrow gap, and so a splitting of that size doesn't show a real distortion. A guest's move off its site may be false too. Orbitals are Kohn–Sham ones at the supercell's one k-point, which misses the band edges, and count from that functional's own valence-band top with no correction for the cell's charge, so they aren't transition levels. The nearest atoms needn't all be bonded.", "host_band_edges_on_r²SCAN's_structure_with_the_mean_potentials_aligned": {"r²SCAN": {"valence_band_top_eV": 0.0, "conduction_band_bottom_eV": 2.99}, "HSE06": {"valence_band_top_eV": -0.67, "conduction_band_bottom_eV": 3.04}}, "host_static_permittivity_in_r²SCAN_principal_values": [9.7, 9.8, 11.6], "r²SCAN": {"moments_and_shares": "within VASP's atomic spheres", "nearest_atoms_of_the_replaced_atom_Å": {"Al": [2.0, 2.0, 2.02, 2.06]}, "by_charge": {"+2": {"is_settled": false, "nearest_atoms_Å": {"Al": [1.96, 1.97], "N": [2.85, 2.86]}, "guest_off_its_site_Å": 0.46, "largest_move_of_a_host_atom_Å": 0.91, "the_cell's_moment_μB": 0, "highest_filled_orbital": {"eV": -0.12, "percent_on_the_guest": 0}, "lowest_empty_orbital": {"eV": 3.45, "percent_on_the_guest": 3}}, "0": {"is_settled": false, "nearest_atoms_Å": {"Al": [1.95, 2.0], "N": [2.64, 2.67]}, "guest_off_its_site_Å": 1.11, "largest_move_of_a_host_atom_Å": 0.94, "the_cell's_moment_μB": 0, "highest_filled_orbital": {"eV": 1.74, "percent_on_the_guest": 7}, "lowest_empty_orbital": {"eV": 3.76, "percent_on_the_guest": 1}}}}, "HSE06": {"moments_and_shares": "Hirshfeld's and Voronoi's, in our DFT code", "nearest_atoms_of_the_replaced_atom_Å": {"Al": [2.0, 2.0, 2.03, 2.07]}, "by_charge": {"+2": {"is_settled": false, "nearest_atoms_Å": {"Al": [1.95, 1.96], "N": [2.86, 2.86]}, "guest_off_its_site_Å": 0.48, "largest_move_of_a_host_atom_Å": 0.9, "the_cell's_moment_μB": 0, "highest_filled_orbital": {"eV": -0.12, "percent_on_the_guest": 0}, "lowest_empty_orbital": {"eV": 4.28, "percent_on_the_guest": 7}}, "0": {"is_settled": false, "nearest_atoms_Å": {"Al": [1.95, 1.99], "N": [2.64, 2.66]}, "guest_off_its_site_Å": 1.1, "largest_move_of_a_host_atom_Å": 0.94, "the_cell's_moment_μB": 0, "highest_filled_orbital": {"eV": 2.14, "percent_on_the_guest": 9}, "lowest_empty_orbital": {"eV": 4.55, "percent_on_the_guest": 1}}}}, "DD-RSH-CAM": {"moments_and_shares": "Hirshfeld's and Voronoi's, in our DFT code", "nearest_atoms_of_the_replaced_atom_Å": {"Al": [2.0, 2.0, 2.03, 2.07]}, "by_charge": {"+2": {"is_settled": false, "nearest_atoms_Å": {"Al": [1.92, 1.92], "N": [2.83, 2.83]}, "guest_off_its_site_Å": 0.56, "largest_move_of_a_host_atom_Å": 0.93, "the_cell's_moment_μB": 0, "highest_filled_orbital": {"eV": -0.13, "percent_on_the_guest": 0}, "lowest_empty_orbital": {"eV": 4.89, "percent_on_the_guest": 7}}, "0": {"is_settled": false, "nearest_atoms_Å": {"Al": [1.91, 1.96], "N": [2.62, 2.64]}, "guest_off_its_site_Å": 1.08, "largest_move_of_a_host_atom_Å": 0.96, "the_cell's_moment_μB": 0, "highest_filled_orbital": {"eV": 2.41, "percent_on_the_guest": 9}, "lowest_empty_orbital": {"eV": 5.2, "percent_on_the_guest": 1}}}}}, "structure": {"host": {"relaxed_in": "r²SCAN", "relaxed_by": "our DFT code", "cell": {"a": 11.845, "b": 3.271, "c": 5.736, "beta": 118.34}, "sites": [["Y", "2a", 0, 0, 0], ["Al", "2a", 0.2359, 0, 0.8852], ["Al", "2a", 0.4979, 0, 0.4855], ["Al", "2a", 0.7508, 0, 0.414], ["N", "2a", 0.053, 0, 0.6809], ["N", "2a", 0.3036, 0, 0.2896], ["N", "2a", 0.5731, 0, 0.2669], ["N", "2a", 0.7878, 0, 0.784]], "starting_structure": "an ordered model of a disordered alloy, made by putting other elements into a structure from the Materials Project or the Crystallography Open Database and relaxing it with the learned potential PET-OMat"}, "defect_in_r²SCAN": {"supercell_vectors_Å": [[0.0, -9.812, 0.0], [9.133, 0.0, 5.029], [-8.634, -4.906, 5.067]], "the_16_nearest_atoms_from_the_guest_by_charge_Å": {"+2, not settled": [["Al", -0.71, -1.77, 0.46], ["Al", -0.71, 1.78, 0.46], ["N", -2.32, -1.62, -0.39], ["N", -2.32, 1.63, -0.39], ["Al", 0.72, 0.0, -2.9], ["Y", -2.48, 0.0, -1.75], ["N", -1.17, -1.64, 2.27], ["N", -1.17, 1.65, 2.27], ["Al", 2.95, 0.0, 1.18], ["N", 0.38, -3.23, -0.23], ["N", 0.38, 3.24, -0.23], ["N", 2.36, 1.66, 1.78], ["N", 2.37, -1.66, 1.79], ["Al", -2.05, 0.0, 2.79], ["N", -1.03, 0.0, -3.42], ["N", 1.56, -1.63, -2.86]], "0, not settled": [["Al", -0.96, 1.64, -0.43], ["Al", -0.95, -1.69, -0.47], ["N", -1.53, 1.64, 1.41], ["N", -1.52, -1.7, 1.38], ["Al", 2.69, -0.04, 0.32], ["Y", 0.48, 1.56, 2.35], ["N", 2.16, 1.64, 0.93], ["Y", 0.48, -1.65, 2.34], ["N", 2.15, -1.72, 0.93], ["Al", -2.37, -0.04, 1.92], ["N", -2.62, 1.57, -1.23], ["Al", 0.25, -0.06, -3.34], ["N", -2.64, -1.66, -1.23], ["N", 0.09, 3.2, -1.07], ["N", 0.1, -3.29, -1.08], ["Y", -2.61, -0.04, -2.62]]}}}, "notes": {"on all the methods": ["Charges from +2 to 0 were calculated, in a supercell of 72 atoms whose images lie 9.8 Å apart. There, at one mean-value k-point, away from Γ, VASP relaxed 85 defect structures with PBEsol, and then, with r²SCAN, the best at each charge that the defect held. A relaxation stops, often at its first step in the second functional, once it is predicted to gain under 4 meV more in the first or 8 meV in the second (16 after its first step), and that gain is counted. One that runs out of steps may have up to 50 meV left. The size correction (after Kumagai and Oba) uses a static permittivity of 9.7 to 11.6 by axis. Of the structures in PBEsol, 28 began from random distortions on the reported site, at charges of +2, +1 and 0. Where PBEsol left other forms near the best there, the lowest few were relaxed in r²SCAN too. Last, four in PBEsol began from the best structure of a nearby charge. That stage found no clearly lower state that is counted. Since the first supercell's size can decide between close structures, three more of them, at charges of +2 and 0, were relaxed in r²SCAN in a larger one too. No clearly lower state came of that. Each of three sites of N had its own search through the charges. The numbers here are for the site N2, on which the defect costs least in PBEsol at a charge of +2. Of the four sites that N has, only three were calculated.", "No run was made at a negative charge, since the search stops where PBEsol shows no level of the defect's own for more electrons, so such a state isn't ruled out.", "The levels on the other sites are only for information, and are from r²SCAN's energies in the first supercell, counted from HSE06's valence-band top. On N3 it costs 0.27 eV more in mid-gap, and has (+2/+1) at 2.19 eV; (+1/0) at 2.63 eV. On N1 it costs 1.05 eV more in mid-gap, and has (+2/+1) at 2.43 eV; (+1/0) at 2.81 eV; (0/−1) at 3.26 eV.", "Only the nearest neighbours are listed, so longer bonds may be left out.", "An element's sites are numbered in the order in which the structure lists them.", "Every value leaves out spin–orbit coupling, which in r²SCAN hardly changes the host's gap.", "The host was relaxed with its symmetry kept. On a coarser k-mesh that both codes took, VASP's gap with the supercell's PAW files differs from our DFT code's in HSE06 by −0.021 eV (−0.6%), and in DD-RSH-CAM by −0.032 eV (−0.8%).", "DD-RSH-CAM's share of exact exchange comes from the electronic permittivity in r²SCAN, and wasn't made self-consistent. Fitted to the screening in the random-phase approximation on r²SCAN's bands, its inverse range is 1.39 Å⁻¹.", "The search can still miss a lower structure. In 91 settled defects of a random sample, twelve further random starting structures at each charge that they held lowered the least energy at some Fermi level by over 0.1 eV in 11, in r²SCAN's first supercell. The median of those falls was 0.4 eV (17% of the gap), and the largest 1.9 eV. Counting unstable charges too, 27 of 424 states fell by over 0.1 eV. This record's values include no such further random structures.", "To scale any error here, 0.1 eV is 2.7% of this crystal's gap in HSE06. The tests and other runs of ours that the methods' notes cite mostly used earlier builds of the programs."], "on r²SCAN": ["Aligned by the mean electrostatic potential, HSE06's valence-band top lies 0.67 eV below r²SCAN's, and its conduction-band bottom 0.05 eV above r²SCAN's, whose gap is 2.99 eV with the supercell's settings. Unless it is said below, a deep level stays put while those edges move, so its depth changes by that edge's shift.", "With r²SCAN, VASP also relaxed the states that are stable or nearly so in a larger supercell, of 144 atoms whose images lie 12.4 Å apart, and corrected them likewise. That changed their energies by −0.10 eV at +2 and +0.08 eV at 0. The results include those changes, while the structures are the first cell's. Any other charge takes the change of the nearest one that was repeated. Counting from the valence-band top, the first cell alone gave (+2/0) unsettled at 2.99 eV. A still larger cell might move the formation energy by up to as much again, either way.", "The level (+2/+1) isn't settled: at a charge of +1, the search for a trapped electron found, as its lowest, one that has at most a quarter of its orbital on any one atom, and whose depth this method can't give. Such a carrier can still be a small polaron that one atom shares with its neighbours. By r²SCAN or r²SCAN+rVV10, with the self-interaction taken out, most that we examined had over two thirds of their orbital on seven atoms. Whatever that state's energy, the charges +2 and 0 cross 3.08 eV above the valence-band top and 0.63 eV below the conduction-band bottom.", "At a charge of +2, it has 2 Al at 1.97 Å, where N had 4 Al at 2.00 to 2.06 Å (of which 2 Al are now 2.98 to 3.18 Å away), and lies 0.5 Å off the site, and one Al atom has moved 0.9 Å away from the defect's site. At a charge of 0, it has 3 Al at 1.95 to 2.71 Å and 1 Y at 2.86 Å, where N had 4 Al at 2.00 to 2.06 Å (of which 1 Al is now 3.35 Å away), and lies 1.1 Å off the site, and one Al atom has moved 0.9 Å away from the defect's site.", "These energies put the crystal 276 meV per atom above its competing phases of other formulas, so it is taken as level with them, which narrows the chemical potentials' range or fixes them.", "These further numbers aren't settled. A state at a charge of +1 isn't counted, since a carrier might trap itself more deeply. If it is counted, then by r²SCAN's own states, at +2, +1 and 0, (+2/+1) lies 0.71 eV below the conduction-band bottom, and (+1/0) lies 0.55 eV below the conduction-band bottom. At a charge of +1 the search for a trapped electron found one that is bound by 1.13 eV, but only 20% of it lies on its leading atom. The distortion that traps the electron costs 1.30 eV, so that its light would peak at 1.28 eV.", "Whether a charge more negative than +1 is stable isn't known, since that turns on an energy that this method can't give.", "These numbers aren't settled, and are only for information. The charges that came out stable are +2 and 0. With the Fermi level at the valence-band top, the formation energy came out at −0.29 eV or less at a charge of +1 and 2.30 eV at 0. A bound isn't a run's energy, but that of the next charge with a weakly bound carrier added. Counted from the valence-band top, the runs put the level (+2/0) at 3.08 eV.", "F₂ and N₂ are taken as no richer than at 1000 K and 1 bar, and all else is at 0 K. With the Fermi level less than 1.93 eV above the valence-band top its energy is below zero, so it would form until it had pushed the Fermi level back. No growth is in equilibrium with so unstable a crystal. ", "HSE06 often makes so wide a gap too narrow, by a few tenths of an eV or, in the widest, by over 2 eV, so levels may lie further from one edge or both than is given, and one just inside the true gap may be missed. The edges' error also passes into the formation energies of charged states, and of those with a shallow or localised carrier.", "The chemical potentials rest on energies at 0 K in r²SCAN, by our DFT code, of the elements, the host and any competing phases, each relaxed within its symmetry and searched for lower magnetic states in small cells. Those phases were picked from lists of known and predicted crystals by earlier calculations and learned potentials' estimates, so one may have been missed. Unmeasured cells that seem to be only the host with a little of the guest weren't counted."], "on HSE06": ["Our DFT code then relaxed the perfect cell and three of the defect's structures in HSE06, on the same lattice. The perfect cell's atoms moved by up to 0.01 Å, which gained 0.02 eV, and the defect's structures were given the same moves beforehand. The valence-band top and the gap of 3.73 eV are HSE06's by our DFT code for the crystal's own cell, whose atoms were relaxed likewise, but on a k-mesh and with its symmetry kept. That widened the gap by 0.02 eV.", "At each structure's end our DFT code searched for a lower electronic state, with the net spin free. The atoms were held in that search, so it can miss a state that is lower only once they have moved. For the states that count it found none more than 0.03 eV lower.", "With r²SCAN, VASP also relaxed the states that are stable or nearly so in a larger supercell, of 144 atoms whose images lie 12.4 Å apart, and corrected them likewise. That changed their energies by −0.10 eV at +2 and +0.08 eV at 0. HSE06 wasn't run in that cell, and its energies at those charges are given the same changes. Any other charge takes the change of the nearest one that was repeated.", "As the Fermi level rises through the gap, the defect's charge seems to go from +2 to 0. (+2/0) isn't settled: at a charge of +1, the search for a trapped electron found, as its lowest, one that has at most a quarter of its orbital on any one atom, and whose depth this method can't give. Such a carrier can still be a small polaron that one atom shares with its neighbours. By r²SCAN or r²SCAN+rVV10, with the self-interaction taken out, most that we examined had over two thirds of their orbital on seven atoms. Whatever that state's energy, the charges +2 and 0 cross 3.07 eV above the valence-band top and 0.66 eV below the conduction-band bottom. The charge of 0 may not be stable at all, since the state at a charge of +1 may lie lower. No negative state was found to be stable in the gap.", "Counting from the valence-band top, the study from r²SCAN's energies, in HSE06's gap of 3.71 eV on r²SCAN's structure, has (+2/0) unsettled at 3.08 eV. Not all of that study's levels are settled.", "At a charge of +2, it has 2 Al at 1.96 Å, where N had 4 Al at 2.00 to 2.07 Å (of which 2 Al are now 3.06 to 3.17 Å away), and lies 0.5 Å off the site, and one Al atom has moved 0.9 Å away from the defect's site. At a charge of 0, it has 2 Al at 1.95 to 1.99 Å, where N had 4 Al at 2.00 to 2.07 Å (of which 2 Al are now 2.74 to 3.33 Å away), and lies 1.1 Å off the site, and one Al atom has moved 0.9 Å away from the defect's site.", "The defect's own relaxation in HSE06 gained 0.02 eV at +2 and 0.01 eV at 0.", "These further numbers aren't settled. A state at a charge of +1 isn't counted, since a carrier is held only weakly or loosely, and a distortion that wasn't calculated might trap it. If it is counted, then by HSE06's own states, at +2, +1 and 0, (+2/+1) lies 0.68 eV below the conduction-band bottom, and (+1/0) lies 0.64 eV below the conduction-band bottom.", "HSE06 often makes so wide a gap too narrow, by a few tenths of an eV or, in the widest, by over 2 eV, so levels may lie further from one edge or both than is given, and one just inside the true gap may be missed."], "on DD-RSH-CAM": ["Our DFT code then relaxed the perfect cell and three of the defect's structures in DD-RSH-CAM, on the same lattice. The perfect cell's atoms moved by up to 0.01 Å, which gained 0.03 eV, and the defect's structures were given the same moves beforehand. The valence-band top and the gap of 4.26 eV are DD-RSH-CAM's by our DFT code for the crystal's own cell, whose atoms were relaxed likewise, but on a k-mesh and with its symmetry kept. That widened the gap by 0.04 eV. DD-RSH-CAM's share of exact exchange falls from 100% at short range to 20% at long range, which is the inverse of the crystal's electronic permittivity, and is half way between at 0.3 Å.", "At each structure's end our DFT code searched for a lower electronic state, with the net spin free. The atoms were held in that search, so it can miss a state that is lower only once they have moved. For the states that count it found none more than 0.03 eV lower.", "With r²SCAN, VASP also relaxed the states that are stable or nearly so in a larger supercell, of 144 atoms whose images lie 12.4 Å apart, and corrected them likewise. That changed their energies by −0.10 eV at +2 and +0.08 eV at 0. DD-RSH-CAM wasn't run in that cell, and its energies at those charges are given the same changes. Any other charge takes the change of the nearest one that was repeated.", "As the Fermi level rises through the gap, the defect's charge seems to go from +2 to 0. (+2/0) isn't settled: at a charge of +1, the search for a trapped electron found, as its lowest, one that has at most a quarter of its orbital on any one atom, and whose depth this method can't give. Such a carrier can still be a small polaron that one atom shares with its neighbours. By r²SCAN or r²SCAN+rVV10, with the self-interaction taken out, most that we examined had over two thirds of their orbital on seven atoms. Whatever that state's energy, the charges +2 and 0 cross 3.53 eV above the valence-band top and 0.73 eV below the conduction-band bottom. The charge of 0 may not be stable at all, since the state at a charge of +1 may lie lower. No negative state was found to be stable in the gap.", "Counting from the valence-band top, the study from r²SCAN's energies, in HSE06's gap of 3.7 eV, has (+2/0) unsettled at 3.08 eV. Not all of that study's levels are settled.", "At a charge of +2, it has 2 Al at 1.92 Å, where N had 4 Al at 2.00 to 2.07 Å (of which 2 Al are now 3.17 to 3.22 Å away), and lies 0.6 Å off the site, and one Al atom has moved 0.9 Å away from the defect's site. At a charge of 0, it has 2 Al at 1.91 to 1.96 Å, where N had 4 Al at 2.00 to 2.07 Å (of which 2 Al are now 2.84 to 3.35 Å away), and lies 1.1 Å off the site, and one Al atom has moved 1.0 Å away from the defect's site.", "The defect's own relaxation in DD-RSH-CAM gained 0.05 eV at +2 and 0.05 eV at 0.", "These further numbers aren't settled. A state at a charge of +1 isn't counted, since a carrier is held only weakly or loosely, and a distortion that wasn't calculated might trap it. If it is counted, then by DD-RSH-CAM's own states, at +2, +1 and 0, (+2/+1) lies 0.78 eV below the conduction-band bottom, and (+1/0) lies 0.68 eV below the conduction-band bottom."]}, "run_times": ["HSE06 single point, with a search for lower states, in our DFT code (72 atoms): 673 s on 8 vCPUs (Intel Xeon).", "HSE06 relaxation, with a search for lower states, in our DFT code, 4 runs (72 atoms): 195 to 684 s each on 8 vCPUs (AMD EPYC, Intel Xeon).", "HSE06 band edges of the host in our DFT code, 2 runs (8 atoms): 24 to 88 s each on 16 vCPUs (AMD EPYC, Intel Xeon).", "HSE06 relaxation of the host's own cell in our DFT code (8 atoms): 34 s on 8 vCPUs (AMD EPYC).", "DD-RSH-CAM single point, with a search for lower states, in our DFT code (72 atoms): 502 s on 8 vCPUs (AMD EPYC).", "DD-RSH-CAM relaxation, with a search for lower states, in our DFT code, 4 runs (72 atoms): 400 to 1,363 s each on 8 vCPUs (AMD EPYC, Intel Xeon).", "DD-RSH-CAM band edges of the host in our DFT code, 2 runs (8 atoms): 47 to 156 s each on 16 vCPUs (AMD EPYC, Intel Xeon).", "DD-RSH-CAM relaxation of the host's own cell in our DFT code (8 atoms): 42 s on 8 vCPUs (AMD EPYC).", "HSE06 single point of a reference in our DFT code, 2 runs (2 atoms): 5 to 6 s each on 8 vCPUs (AMD EPYC).", "r²SCAN single point, with a search for lower states, in our DFT code, 3 runs (72 atoms): 48 to 96 s each on 8 vCPUs (AMD EPYC, Intel Xeon).", "r²SCAN single point of a reference in our DFT code, 2 runs (2 atoms): 4 to 5 s each on 8 vCPUs (AMD EPYC)."]}